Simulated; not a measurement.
{"formula": "SrMgGe", "space_group": "Pnma", "property": "point defect", "of": {"defect": "interstitial Ge"}, "method": {"name": "HSE06 supercell at one k-point, with the atoms held where r²SCAN left them after a search in PBEsol, and corrected for its size", "program": "VASP 6.6.1, with our DFT code for the band gap and the permittivities, and pydefect 0.10.1 for the correction", "known_error": "This sort of defect wasn't checked systematically, but donors' levels deeper than 0.1 eV were 0.3 eV from measured ones on average, and anion vacancies' 0.5 eV."}, "notes": ["Charges from +4 to 0 were calculated, in a supercell of 48 atoms whose images lie 11.6 Å apart. There, at one mean-value k-point, away from Γ, VASP relaxed 20 defect structures with PBEsol, and then, with r²SCAN, the best at each charge that the defect held. A relaxation stops, often at its first step in the second functional, once it is predicted to gain under 4 meV more in the first or 8 meV in the second, and that gain is counted. One that runs out of steps may have up to 50 meV left. The size correction (after Kumagai and Oba) uses a static permittivity of 23 to 31 by axis, from our DFT code's perturbation theory with r²SCAN. That functional gives this crystal a direct gap of only 0.32 eV, so the permittivity is a rough one, from a coarse k-mesh that avoids the points of high symmetry.", "Each charge's spin was chosen at a k-point that splits degenerate levels, and in PBEsol unless another came close there, so a higher one may be the true one. Only its likeliest places were calculated, so a lower one may have been missed. Only the nearest neighbours are listed, so longer bonds may be left out.", "The remaining notes are on the crystal's structure and ground state.", "A real form can lie above another if it is made at high pressure or temperature. DFT can also misrank two forms, as r²SCAN puts rutile above anatase, and hcp Co above bcc."], "caution": "Some of these results are doubtful; see the notes after them.", "values": {"host_band_gap_eV": 0.39, "stable_charges": null, "transition_levels": null}, "structure": {"cell": {"a": 7.842, "b": 4.605, "c": 8.567}, "sites": [["Sr", "4c", 0.0151, 0.25, 0.1834], ["Mg", "4c", 0.1413, 0.25, 0.5629], ["Ge", "4c", 0.2803, 0.25, 0.8914]], "relaxed_in": "r²SCAN", "starting_structure": "a calculated one from the Materials Project"}, "ground_state": {"method": "r²SCAN", "program": "our DFT code", "energy_above_hull_meV_per_atom": 11, "magnetic_order": "none"}, "notes_on_the_results": {"notes": ["VASP then ran HSE06 on three of the defect's structures and on the perfect cell, with the atoms held. Those are the states that were stable in r²SCAN or might become so, and the hybrid hasn't tested any other charge. The valence-band top is the perfect cell's highest level, moved by r²SCAN's step from its k-point to the true top, and the gap of 0.4 eV is HSE06's by our DFT code.", "The study in r²SCAN has these doubts. A separate search, for the crystal's doping limits, found this defect lower, with a formation energy at the valence-band top of 2.48 eV at a charge of −1 and 2.89 eV at −2. So which charges are stable isn't settled, nor is any level or energy that this undercuts. The hybrid ran only on its structures, so a level beside a charge of −1 and −2 isn't settled here either.", "The defect seems to be neutral at every Fermi level, with no level found in the gap. No positive state was found to be stable in the gap (though the crossing (+1/0) lies only 0.03 eV inside the valence band). No negative state was found to be stable in the gap.", "Counting from the valence-band top, the study from r²SCAN's energies, in the same gap, has no level in the gap.", "At a charge of 0, with two unpaired electrons and 37% of the atoms' spin on one Ge, it has 1 Ge at 2.33 Å and 1 Mg at 2.51 Å, and one Ge atom has moved 0.8 Å away from it.", "No run was made at a negative charge, since the search stops where PBEsol shows no level of the defect's own for more electrons, so such a state isn't ruled out.", "The remaining notes are on the crystal's structure and ground state.", "The crystal lies 11 meV per atom above another structure of this formula, one built by analogy with a form of BaMgGe, in space group P4/nmm.", "In r²SCAN, a gap as narrow as this crystal's is often half the real one, or less."]}, "run_times": {"this_property": ["Our DFT code, r²SCAN single point (12 atoms, 45 k-points): 9 s on 4 vCPUs (AMD EPYC).", "Our DFT code, HSE06 single point with band energies (12 atoms, 54 k-points, bands at 4 k-points): 85 s on 16 vCPUs (AMD EPYC).", "Our DFT code, r²SCAN single point with band energies (12 atoms, 72 k-points, bands at 4 k-points): 10 s on 4 vCPUs (AMD EPYC).", "Our DFT code, r²SCAN DFPT permittivity and Born charges with their ground state (12 atoms, 45 k-points): 1.7 min on 16 vCPUs (AMD EPYC).", "Our DFT code, r²SCAN DFPT Γ-point phonons with their ground state (12 atoms, 45 k-points): 11 min on 16 vCPUs (AMD EPYC).", "pydefect, finite-size charge corrections, 17 runs: 2 to 4 s each on 4 vCPUs, summing to 45 s.", "Its runs, timed or not, include those on the perfect crystal, and the semilocal search for the defect's structures."]}}